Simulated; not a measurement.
{"formula": "NiSn", "space_group": "P6/mmm", "property": "Mössbauer parameters", "of": {"nucleus": "119Sn"}, "method": {"name": "r²SCAN", "program": "dft", "known_error": "In our tests its isomer shifts missed 27 measured ones by 0.12 mm/s on average, and its splittings were typically a quarter off, and too large for tin(II)."}, "notes": ["The parameters are for atoms at rest. Velocities are for the γ ray of 23.87 keV. The splitting has the sign of eQVzz, for the excited level's tabulated quadrupole moment Q of −132 mb (Stone, IAEA, INDC(NDS)-0833, 2021). A site's number counts its element's sites in the structure's order.", "The isomer shift is against CaSnO₃ or SnO₂, from the density at the nucleus by a straight line that is fitted to the measured shifts of 27 sites. How well it ranks similar crystals hasn't been tested.", "Spin–orbit coupling is left out, which can move the gradients at and beside Sn. In our tests it moved some heavy elements' by next to nothing, and Bi's in Bi₂Se₃ by over half."], "structure": {"cell": {"a": 5.256, "c": 4.274}, "sites": [["Ni", "3f", 0.5, 0, 0], ["Sn", "1a", 0, 0, 0], ["Sn", "2d", "1/3", "2/3", 0.5]], "relaxed_in": "r²SCAN", "starting_structure": "a calculated one from the Alexandria database"}, "values": {"sites": {"Sn1": {"isomer_shift_mm_per_s": 2.01, "quadrupole_splitting_mm_per_s": -2.92, "Vzz_1e21_V_per_m2": 35.3, "asymmetry": 0, "Vzz_axis": "along c"}, "Sn2": {"isomer_shift_mm_per_s": 1.69, "quadrupole_splitting_mm_per_s": 1.62, "Vzz_1e21_V_per_m2": -19.6, "asymmetry": 0, "Vzz_axis": "along c"}}, "mean_isomer_shift_mm_per_s": 1.8}, "ground_state": {"method": "r²SCAN", "program": "dft", "energy_above_hull_meV_per_atom": 38, "magnetic_order": "none"}, "notes_on_the_results": {"notes": ["By Löwdin's projections, Sn1's valence shell holds 1.59 s and 2.69 p electrons, of which the p orbital along the axis of Vzz holds 0.64 electrons, and the two across it 1.02 each on average; Sn2's valence shell holds 1.44 s and 2.87 p electrons, of which the p orbital along the axis of Vzz holds 1.13 electrons, and the two across it 0.87 each on average. These counts move charge from anions to cations, so they compare only between sites with like neighbours, and to about 0.03 electron. In our tests such counts followed large changes of a gradient, but not always those of about 10%. In a few test crystals an s electron was worth about +3.6 mm/s of shift, and a p electron −0.4.", "The remaining notes are on the crystal's structure and ground state.", "The crystal lies 38 meV per atom above another structure of this formula, in space group P6_3/mmc."]}, "run_times": {"this_property": ["r²SCAN single point with electric field gradients (6 atoms, 4,864 k-points): 21 s on 16 vCPUs (Intel Xeon).", "r²SCAN single point with electric field gradients (6 atoms, 2,160 k-points): 29 s on 4 vCPUs (Intel Xeon).", "r²SCAN single point (6 atoms, 1,200 k-points): 29 s on 4 vCPUs (Intel Xeon).", "Together these used 9.5 vCPU-minutes."]}}